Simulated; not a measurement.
{"formula": "CaSn(BO3)2", "space_group": "R-3", "property": "electronic permittivity and Born charges", "method": {"name": "HSE06 perturbation theory, with the ions held, on the structure from r²SCAN", "program": "dft", "known_error": "In our tests of HSE06 on 19 crystals without moments, the electronic permittivity was typically 2% from the measured one, and at worst 35% too low."}, "notes": ["The indices and the reflectance, at normal incidence, hold well below the gap and above the vibrations, and the polarisability is by Clausius and Mossotti's relation. A single permittivity is a mean over directions, and the single index and the reflectance follow from the mean electronic permittivity. The principal indices are listed lowest first, and the birefringence is their spread.", "Tensors have x along a and y in the plane of a and b, and a Born tensor is that of the atom at its site's listed position, with a row for each direction of the field.", "The structure's stability wasn't tested in HSE06.", "The values leave out spin–orbit coupling.", "The remaining notes are on the crystal's structure and ground state.", "The gap in r²SCAN is typically 20 to 30% too narrow, by our tests."], "values": {"electronic_permittivity": 2.99, "refractive_index": 1.73, "principal_refractive_indices": [1.651, 1.767, 1.767], "birefringence": 0.117, "reflectance_below_the_gap": 0.071, "electronic_polarisability_Å3_per_formula_unit": 10.5, "electronic_permittivity_tensor": [[3.12, 0, 0], [0, 3.12, 0], [0, 0, 2.73]], "born_charges_e": [{"site": "Ca", "mean": 2.52, "tensor": [[2.39, -0.01, 0], [0.01, 2.39, 0], [0, 0, 2.79]]}, {"site": "Sn", "mean": 4.13, "tensor": [[4.37, 0.26, 0], [-0.26, 4.37, 0], [0, 0, 3.64]]}, {"site": "B", "mean": 2.18, "tensor": [[2.91, -0.32, 0], [0.32, 2.91, 0], [0, 0, 0.72]]}, {"site": "O", "mean": -1.84, "tensor": [[-2.04, 0.63, 0.33], [0.49, -2.15, 0.05], [0.29, 0.06, -1.31]]}]}, "measured": ["The measured refractive index is 1.66, for visible light polarised along c (quoted by Fleischer et al., U.S. Geological Survey Bulletin 1627, 1984).", "The measured refractive index is 1.778, for visible light polarised in the basal plane (quoted by Fleischer et al., U.S. Geological Survey Bulletin 1627, 1984).", "An index that is measured with visible or near-infrared light lies above its long-wavelength limit, and the more so the nearer the light is to the gap.", "Measured: refractive index 1.778 (nordenskiöldine, dolomite type, at 589 nm, in the basal plane, natural mineral).", "Measured: refractive index 1.66 (nordenskiöldine, dolomite type, at 589 nm, along c, natural mineral).", "Measured: refractive index 1.66 (nordenskiöldine, at 589 nm, along c).", "Measured: size of the birefringence 0.118 (nordenskioldine)."], "structure": {"cell": {"a": 4.867, "c": 16.107}, "sites": [["Ca", "3a", 0, 0, 0], ["Sn", "3b", 0, 0, 0.5], ["B", "6c", 0, 0, 0.2395], ["O", "18f", 0.0291, 0.733, 0.2419]], "relaxed_in": "r²SCAN", "starting_structure": "a measured one from the Crystallography Open Database"}, "ground_state": {"method": "r²SCAN", "program": "dft", "energy_above_hull_meV_per_atom": 0, "magnetic_order": "none"}, "run_times": {"this_property": ["HSE06 single point (10 atoms, 25 k-points): 11 s on 16 vCPUs (AMD EPYC).", "HSE06 DFPT permittivity and Born charges with their ground state (10 atoms, 25 k-points, 72-point k-mesh for the field's response in a reduced basis, 3×3×3 k-mesh for the exact exchange in that response): 4.5 min on 32 vCPUs (AMD EPYC).", "Together these used 2.5 vCPU-hours."]}}